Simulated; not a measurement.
{"formula": "Co7Ga3", "space_group": "C2/m", "property": "magnetic ground state among collinear orders", "method": {"name": "r²SCAN", "program": "dft", "known_error": "On metals of V to Ni other than oxides and halides in our tests, it told rightly whether a magnet has a net moment or is an antiferromagnet in 82 of 96, made strong magnets' net moments 14% too large on average, and gave moments to 13 of 22 that have no magnetic order. Its competing phases and elements may have used one too. Put on one zero, their energies agreed within 0.13 meV per atom in nine of ten, but about one magnetic run in fifty ended in another state."}, "notes": ["The moments are spins alone, and a site's is that within a sphere whose radius is about 0.4 of its atom's shortest bond.", "A label such as Co1 counts that element's sites, in the structure's order.", "Moments that are too large can reverse the polarisation's sign, as they do in iron.", "r²SCAN puts the magnetic metals Cr, Fe and Co too low in energy beside many of their compounds, so one that has been made can seem unstable, most of all where that element is among its competing phases.", "In our tests r²SCAN made most magnetic metals' net moments too large, a few by over half. A weak moment can be several times too large, and even a large one may not be real."], "caution": "Some of these results are doubtful; see the notes after them.", "values": {"magnetic_order": "ferromagnetic", "kind_of_order_is_decided_in_this_method": true, "net_moment_μB_per_formula_unit": 10.79, "magnetisation_T": 1.09, "site_moments_μB": {"Co1": 1.6, "Co2": 1.38, "Co3": 1.43, "Co4": 2.19, "Ga1": -0.04, "Ga2": -0.04}, "spin_polarisation_at_fermi_level_percent": -32, "list_of_orders": [{"order": "parallel spins", "energy_meV_per_magnetic_atom": 0}, {"order": "spins opposed in none of the Co3–Co4 pairs at 2.43 Å, 1/3 of the Co2–Co4 pairs at 2.46 Å, none of the Co1–Co4 pairs at 2.46 Å and none of the Co3–Co4 pairs at 2.48 Å", "energy_meV_per_magnetic_atom": 41}, {"order": "spins opposed in none of the Co3–Co4 pairs at 2.43 Å, none of the Co2–Co4 pairs at 2.46 Å, none of the Co1–Co4 pairs at 2.46 Å and all of the Co3–Co4 pairs at 2.48 Å", "energy_meV_per_magnetic_atom": 53}, {"order": "spins opposed in all of the Co3–Co4 pairs at 2.43 Å, none of the Co2–Co4 pairs at 2.46 Å, none of the Co1–Co4 pairs at 2.46 Å and none of the Co3–Co4 pairs at 2.48 Å", "energy_meV_per_magnetic_atom": 79}]}, "structure": {"cell": {"a": 12.112, "b": 4.021, "c": 4.935, "beta": 105.97}, "sites": [["Co", "2a", 0, 0, 0], ["Co", "4i", 0.2001, 0, 0.8031], ["Co", "4i", 0.4024, 0, 0.6057], ["Co", "4i", 0.4003, 0, 0.1009], ["Ga", "2c", 0, 0, 0.5], ["Ga", "4i", 0.2014, 0, 0.2941]], "relaxed_in": "r²SCAN", "starting_structure": "a calculated one from the Alexandria database"}, "ground_state": {"method": "r²SCAN", "program": "dft", "energy_above_hull_meV_per_atom": 4}, "notes_on_the_results": {"notes": ["By their coarse meshes of k-points, the list's energies can be several meV off.", "The polarisation is averaged over about 0.1 eV, and is negative since it favours the minority spin.", "This is the lowest state found from 36 collinear starts. The list's distances and energies, per Co, are from rougher runs with fewer k-points, on the structure relaxed from parallel spins. With the two compared states relaxed and with the full k-points, the best other state lies 35 meV per Co higher. The list leaves out further states, from +61 up."]}}